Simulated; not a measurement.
{"formula": "NbIBrCl2", "space_group": "Immm", "property": "refractive index and optical absorption", "method": {"name": "r²SCAN+rVV10 by independent particles, moved to HSE06's gap, without excitons, local fields, phonons or spin–orbit coupling", "program": "dft", "known_error": "In our tests on 54 crystals with direct gaps over 1.2 eV, it missed the refractive index measured below the gap by 3% on average, while Abbe numbers were about a quarter too high, and absorption near the edge was often only half the measured."}, "notes": ["Local fields would lower the index and the absorption most for light polarised perpendicular to its chains. If p, d or f levels of I form a band edge, spin–orbit coupling mixes them, which can brighten a weak or forbidden transition, though not one that parity forbids, and can shrink the spread between polarisations.", "The onsets share the error of HSE06's gap. We have no test on such crystals, and in our tests on other compounds of early transition metals HSE06 was usually wider than the measured gap, mostly an edge of absorption, by 0.4 to 1.0 eV.", "The remaining notes are on the crystal's structure and ground state.", "The gap of a halide in r²SCAN+rVV10 is typically 25 to 35% too narrow, by our tests."], "caution": "Some of these results are doubtful; see the notes after them.", "structure": {"cell": {"a": 7.266, "b": 8.121, "c": 9.734}, "sites": [["Nb", "4e", 0.2181, 0, 0], ["I", "4i", 0, 0, 0.231], ["Br", "4j", 0.5, 0, 0.1816], ["Cl", "8n", 0.2369, 0.2852, 0]], "relaxed_in": "r²SCAN+rVV10", "starting_structure": "a calculated one from the Open Quantum Materials Database"}, "values": {"refractive_index_at_long_wavelengths": 2.39, "electronic_permittivity": 5.7, "refractive_index_at_589_nm": 2.67, "refractive_index_at_589_nm_by_polarisation": {"along a": 2.89, "along b": 2.57, "along c": 2.53}, "birefringence_at_long_wavelengths": 0.212, "birefringence_at_589_nm": 0.357, "abbe_number": null, "onset_of_direct_absorption_at_1_per_μm_eV": 2.36, "onset_above_band_gap_eV": 0.39, "onset_of_direct_absorption_at_10_per_μm_eV": 3.08, "direct_absorption_at_589_nm_per_μm": 0.39, "efficiency_of_an_ideal_solar_cell_0.5_μm_thick_by_direct_absorption_percent": 15.2}, "ground_state": {"method": "r²SCAN+rVV10", "program": "dft", "energy_above_hull_meV_per_atom": 6, "magnetic_order": "none"}, "notes_on_the_results": {"notes": ["Every transition is moved up by 0.75 eV, which makes the least direct gap 2.00 eV, as in HSE06. The band gap in HSE06 is 1.96 eV, and without phonons nothing is absorbed between the two.", "The transition across r²SCAN+rVV10's least direct gap, at Γ, is weak: its Kane energy 2|p|²/m is 0.01 eV, as a mean over polarisations (0.00 along a, 0.03 along b and 0.00 along c). The first transition at that point whose mean Kane energy is 1 eV or more lies 1.28 eV higher.", "Direct absorption that is under 1 per μm, but can still matter in a thick piece, begins at the least direct gap of 2.00 eV.", "Some polarisation reaches 1 per μm at 2.19 eV, and at 2.52 eV all of them do, a spread of 0.34 eV. By axis, it is first reached at 2.30 eV along a, 2.19 eV along b and 2.47 eV along c. In between, the strongest absorption falls back to 0.61 per μm, at 2.28 eV.", "Up to 9 eV, the mean ε₂, smoothed by 0.1 eV, has peaks of 13 at 3.3 eV, 5.1 at 5.0 eV and 5.5 at 6.3 eV.", "Light of 589 nm lies above the direct gap, so the index there is the real part of a complex one, which we haven't tested and which can change fast with the wavelength. The mean index rises by 0.2673 from 656 to 486 nm, for an Abbe number of 6.2, which doesn't count, since the crystal absorbs at or near those wavelengths.", "Sunlight (AM1.5G) offers 15.4 mA/cm² above the band gap of 1.96 eV, of which a film 500 nm thick on a mirror, with no reflection at its front, absorbs 10.0. With only the radiative loss of a perfect absorber with that gap, a film's efficiency would be 15.2%."]}, "run_times": {"this_property": ["HSE06 single point with band energies (10 atoms, 4×4×4 k-mesh, bands at 2 k-points): 22 s on 16 vCPUs (Intel Xeon).", "r²SCAN+rVV10 single point with independent-particle optics (10 atoms, 72 k-points, 36-point k-mesh for the optics, 113 bands, k·p interpolation between the k-points): 68 s on 4 vCPUs (Intel Xeon).", "r²SCAN+rVV10 single point with independent-particle optics (10 atoms, 72 k-points, 1 k-point for the optics, 27 empty bands): 32 s on 4 vCPUs (Intel Xeon).", "Together these used 13 vCPU-minutes."]}}